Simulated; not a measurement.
{"series": "A radical breaks one of a surface atom's bonds (the etchant: Cl; the atom's end groups: Br₂; the atom's bonds to the solid: 2; the atom that the radical attacks: the reacting one; the earlier steps: 1 × Br₂; the kind of bond: one to the solid)", "what_changes": "the surface and its site", "about": "These values are gathered from the members' own records, and the series may have further members that aren't given here. A pair of members is compared in the methods that have both. The methods disagree on it if two put it in opposite orders, each by more than any stated margin, and it's otherwise too close to tell if one is within that margin. Signs are counted likewise. A percentage is null where the mean size is within the margin. Agreement between methods doesn't show that they're right.", "quantities": [{"quantity": "the adsorption energy, in eV", "methods_and_checks": ["Plane-wave PAW DFT on slabs in the DFT code, with no zero-point terms. A learned potential proposed the structures, r²SCAN+rVV10 converged them, and any other method is a single point on those. For five abstractions of H from silanes and germane by H or Br atoms in the gas, whose measured activation energies are 0.03 to 0.22 eV, r²SCAN+rVV10 and HSE06-D3(BJ) gave no barrier, and CCSD(T) on r²SCAN+rVV10's paths was 67% too low, so all missed our mark. The highest step of one atom's removal didn't predict the measured activation energies of eight whole etches of Si and SiO₂, and missed our mark. Three of those, all by halogens or their atoms, had a stage for which no path to a stable product was found, and the other five were off by 0.8 eV on average (about 80%). RPBE has no dispersion term, so can put a state that dispersion binds, as it does a large adsorbed molecule, far too high. The methods' agreement is therefore also counted without it. A value “on a cluster” is a hybrid's on the slab, corrected to the named method on a cluster that is cut from it, and so isn't independent of that hybrid's."], "members": [{"member": "Ge(100)-(2×1), with one Br on each dimer atom; site 1; (*Ge)₂GeBr₂; bond to *Ge (a back bond)", "note": "Its own record lists a doubt. One of its states has partly filled levels, and so no true spin state. One of its site's halogens bridges two atoms. Its layer is crowded, and the value includes that strain or its relief. Here the adsorbed radical has already lost most of its spin, and so is chemically bound.", "r²SCAN+rVV10": -0.57, "HSE06-D3(BJ)": -0.23, "rev-vdW-DF2": -0.93, "RPBE": -0.52}, {"member": "Si(100)-(2×1), with one Br on each dimer atom; site 1; (*Si)₂SiBr₂; bond to *Si (a back bond)", "note": "Its own record lists a doubt. One of its states has partly filled levels, and so no true spin state. One of its site's halogens bridges two atoms. Its layer is crowded, and the value includes that strain or its relief.", "r²SCAN+rVV10": -0.55, "HSE06-D3(BJ)": -0.47, "rev-vdW-DF2": -0.69, "RPBE": -0.34, "ωB97M-V on a cluster": -0.36}], "agreement": {"margin": 0.03, "all methods but RPBE and ωB97M-V on a cluster": {"on_each_member's_sign": {"agree": 2, "disagree": 0}, "on_each_pair's_order": {"agree": 0, "disagree": 1}}, "all methods": {"on_each_member's_sign": {"agree": 2, "disagree": 0}, "on_each_pair's_order": {"agree": 0, "disagree": 1}}, "HSE06-D3(BJ) against r²SCAN+rVV10": {"on_each_member's_sign": {"agree": 2, "disagree": 0}, "on_each_pair's_order": {"agree": 0, "disagree": 0, "too_close_to_tell": 1}, "mean_difference": 0.21, "mean_absolute_difference_as_percent_of_the_mean_size": 37.5, "mean_absolute_difference_in_changes_between_members_as_percent_of_their_mean_size": null}, "rev-vdW-DF2 against r²SCAN+rVV10": {"on_each_member's_sign": {"agree": 2, "disagree": 0}, "on_each_pair's_order": {"agree": 0, "disagree": 0, "too_close_to_tell": 1}, "mean_difference": -0.25, "mean_absolute_difference_as_percent_of_the_mean_size": 44.6, "mean_absolute_difference_in_changes_between_members_as_percent_of_their_mean_size": null}, "RPBE against r²SCAN+rVV10": {"on_each_member's_sign": {"agree": 2, "disagree": 0}, "on_each_pair's_order": {"agree": 0, "disagree": 0, "too_close_to_tell": 1}, "mean_difference": 0.13, "mean_absolute_difference_as_percent_of_the_mean_size": 23.2, "mean_absolute_difference_in_changes_between_members_as_percent_of_their_mean_size": null}}}, {"quantity": "the reaction energy, in eV", "methods_and_checks": [{"for": ["Ge(100)-(2×1), with one Br on each dimer atom; site 1; (*Ge)₂GeBr₂; bond to *Ge (a back bond)", "Si(100)-(2×1), with one Br on each dimer atom; site 1; (*Si)₂SiBr₂; bond to *Si (a back bond)"], "about": "Plane-wave PAW DFT on slabs in the DFT code, with no zero-point terms. A learned potential proposed the structures, r²SCAN+rVV10 converged them, and any other method is a single point on those. For five abstractions of H from silanes and germane by H or Br atoms in the gas, whose measured activation energies are 0.03 to 0.22 eV, r²SCAN+rVV10 and HSE06-D3(BJ) gave no barrier, and CCSD(T) on r²SCAN+rVV10's paths was 67% too low, so all missed our mark. The highest step of one atom's removal didn't predict the measured activation energies of eight whole etches of Si and SiO₂, and missed our mark. Three of those, all by halogens or their atoms, had a stage for which no path to a stable product was found, and the other five were off by 0.8 eV on average (about 80%). RPBE has no dispersion term, so can put a state that dispersion binds, as it does a large adsorbed molecule, far too high. The methods' agreement is therefore also counted without it. A value “on a cluster” is a hybrid's on the slab, corrected to the named method on a cluster that is cut from it, and so isn't independent of that hybrid's."}, {"for": ["Ge(111), with one Br on each top Ge atom; site 1; (*Ge)₂GeBr₂; bond to *Ge (a back bond)"], "about": "Plane-wave PAW DFT on slabs in the DFT code, with no zero-point terms. A learned potential proposed the structures, r²SCAN+rVV10 converged them, and any other method is a single point on those. For five abstractions of H from silanes and germane by H or Br atoms in the gas, whose measured activation energies are 0.03 to 0.22 eV, r²SCAN+rVV10 and HSE06-D3(BJ) gave no barrier, and CCSD(T) on r²SCAN+rVV10's paths was 67% too low, so all missed our mark. The highest step of one atom's removal didn't predict the measured activation energies of eight whole etches of Si and SiO₂, and missed our mark. Three of those, all by halogens or their atoms, had a stage for which no path to a stable product was found, and the other five were off by 0.8 eV on average (about 80%). RPBE has no dispersion term, so can put a state that dispersion binds, as it does a large adsorbed molecule, far too high. The methods' agreement is therefore also counted without it."}], "members": [{"member": "Ge(100)-(2×1), with one Br on each dimer atom; site 1; (*Ge)₂GeBr₂; bond to *Ge (a back bond)", "note": "Its own record lists a doubt. One of its states has partly filled levels, and so no true spin state. One of its site's halogens bridges two atoms. Its layer is crowded, and the value includes that strain or its relief. It's to the lowest product found, which is at another bond or site than the path. The path's own is -2.05 eV in r²SCAN+rVV10. The lowest product also has Ge41–Br73 and Ge49–Br82 formed, and Ge52–Br81 parted, which its energy includes.", "r²SCAN+rVV10": -2.14, "HSE06-D3(BJ)": -2.06, "rev-vdW-DF2": -2.09, "RPBE": -1.49, "ωB97M-V on a cluster": -2.21}, {"member": "Ge(111), with one Br on each top Ge atom; site 1; (*Ge)₂GeBr₂; bond to *Ge (a back bond)", "note": "Other bonds changed too, so its value isn't this step's. One of its states has partly filled levels, and so no true spin state. In the surface before the step Br74 lies 2.8 Å under Ge46, where it may not get directly from the gas. Its layer is crowded, and the value includes that strain or its relief."}, {"member": "Si(100)-(2×1), with one Br on each dimer atom; site 1; (*Si)₂SiBr₂; bond to *Si (a back bond)", "note": "Its own record lists a doubt. One of its states has partly filled levels, and so no true spin state. One of its site's halogens bridges two atoms. Its layer is crowded, and the value includes that strain or its relief.", "r²SCAN+rVV10": -2.16, "HSE06-D3(BJ)": -2.14, "rev-vdW-DF2": -2.04, "RPBE": -1.4, "ωB97M-V on a cluster": -2.25}], "agreement": {"margin": 0.03, "all methods but RPBE and ωB97M-V on a cluster": {"on_each_member's_sign": {"agree": 2, "disagree": 0}, "on_each_pair's_order": {"agree": 0, "disagree": 1}}, "all methods": {"on_each_member's_sign": {"agree": 2, "disagree": 0}, "on_each_pair's_order": {"agree": 0, "disagree": 1}}, "HSE06-D3(BJ) against r²SCAN+rVV10": {"on_each_member's_sign": {"agree": 2, "disagree": 0}, "on_each_pair's_order": {"agree": 0, "disagree": 0, "too_close_to_tell": 1}, "mean_difference": 0.05, "mean_absolute_difference_as_percent_of_the_mean_size": 2.3, "mean_absolute_difference_in_changes_between_members_as_percent_of_their_mean_size": null}, "rev-vdW-DF2 against r²SCAN+rVV10": {"on_each_member's_sign": {"agree": 2, "disagree": 0}, "on_each_pair's_order": {"agree": 0, "disagree": 0, "too_close_to_tell": 1}, "mean_difference": 0.085, "mean_absolute_difference_as_percent_of_the_mean_size": 4.0, "mean_absolute_difference_in_changes_between_members_as_percent_of_their_mean_size": null}, "RPBE against r²SCAN+rVV10": {"on_each_member's_sign": {"agree": 2, "disagree": 0}, "on_each_pair's_order": {"agree": 0, "disagree": 0, "too_close_to_tell": 1}, "mean_difference": 0.705, "mean_absolute_difference_as_percent_of_the_mean_size": 32.8, "mean_absolute_difference_in_changes_between_members_as_percent_of_their_mean_size": null}, "ωB97M-V on a cluster against r²SCAN+rVV10": {"on_each_member's_sign": {"agree": 2, "disagree": 0}, "on_each_pair's_order": {"agree": 0, "disagree": 0, "too_close_to_tell": 1}, "mean_difference": -0.08, "mean_absolute_difference_as_percent_of_the_mean_size": 3.7, "mean_absolute_difference_in_changes_between_members_as_percent_of_their_mean_size": null}}}]}